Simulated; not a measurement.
{"formula": "Tl2NpI4Br2", "space_group": "C2/m", "property": "band gap", "method": {"name": "HSE06, without phonons or spin–orbit coupling", "program": "dft", "known_error": "We have no test on such magnets, and in our tests on four magnetic dioxides of actinides HSE06 missed the measured gap by 0.3 eV on average."}, "notes": ["Whether the gap is direct is judged in the zone of the magnetic cell, which is twice as large as the crystal's primitive cell and folds its bands.", "Spin–orbit coupling, which is left out, splits a partly filled f shell, and may change this gap markedly.", "The remaining notes are on the crystal's structure and ground state.", "A partly filled 5f shell has several states in r²SCAN, and a calculation can end in one that is up to 0.1 eV per atom above the lowest, with another gap and another ranking of the magnetic orders.", "The ground state's moments on neptunium are the spins alone, without the orbital moments that spin–orbit coupling brings. The real moments on neptunium, and their order, may be quite different, or they may vanish.", "r²SCAN puts the filled 5f levels of neptunium too high and the empty ones too low, so the real gap may be much wider than r²SCAN's, as it was by 1.5 to 2 eV in our tests of three dioxides.", "r²SCAN+rVV10 can choose the wrong magnetic order, or give one to a crystal that really has none."], "structure": {"cell": {"a": 13.29, "b": 8.123, "c": 8.151, "beta": 127.02}, "sites": [["Tl", "4i", 0.241, 0, 0.7387], ["Np", "2a", 0, 0, 0], ["I", "8j", 0.0487, 0.2565, 0.3036], ["Br", "4i", 0.2494, 0, 0.162]], "relaxed_in": "r²SCAN+rVV10", "starting_structure": "a calculated one from the Alexandria database"}, "values": {"band_gap_eV": 2.28, "gap_type": "indirect", "least_direct_gap_eV": 2.35, "band_gap_with_spin_orbit_eV": null}, "ground_state": {"method": "r²SCAN+rVV10", "program": "dft", "energy_above_hull_meV_per_atom": 31, "band_gap_eV": 1.44, "band_gap_with_spin_orbit_eV": 1.36, "magnetic_order": "antiferromagnetic"}, "notes_on_the_results": {"notes": ["HSE06 with spin–orbit coupling isn't set up here for magnets. The change that the coupling makes in r²SCAN+rVV10 would leave a gap of 2.20 eV, but what it does to this partly filled shell there needn't hold in HSE06.", "The remaining notes are on the crystal's structure and ground state.", "The spins lie 7.8 Å or more apart and hardly couple, so they would be paramagnetic at all but the lowest temperatures."]}, "run_times": {"this_property": ["HSE06 single point with band energies, 2 runs (18 atoms, 12 k-points, bands at 7 k-points, spin-polarised): 12 to 17 min each on 32 vCPUs (Intel Xeon).", "PBEsol+U single point, 2 runs (18 atoms, 4 k-points, spin-polarised): 46 s to 5.5 min each on 4 vCPUs (Intel Xeon).", "PBEsol+U search for the lowest filling of the orbitals (18 atoms, 4 k-points, spin-polarised, light settings): 7.1 min on 4 vCPUs (Intel Xeon).", "Together these used 16 vCPU-hours."]}}